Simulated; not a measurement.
{"formula": "Cu3N", "space_group": "Pm-3m", "property": "a U for most anions' p and metals' d shells, and the gap", "method": {"name": "ACBN0, starting from the crystal as relaxed in r²SCAN", "program": "Octopus 16.4; Quantum ESPRESSO 7.5", "run_in": "PBEsol+U by ACBN0", "as_run": ["Octopus calculated a U, less its J, for each shell below, from its own orbitals and occupations by ACBN0, self-consistently in PBEsol, without spin or spin–orbit coupling and with no atom moved."], "by_quantity": ["band gap: PBEsol with ACBN0's U's"], "in_general": "ACBN0 gives most anions' p shells and most metals' filled or filling d shells a U, from their Hartree–Fock energy, self-consistently in PBEsol without spin–orbit coupling. Its orbitals aren't orthogonalised, which can change gaps by 1 eV. A magnet starts from its ground state's order, and its orbitals' states aren't searched. On 67 crystals, four magnetic, our tests missed measured gaps by 0.5 eV on average, and by up to 2.4. Octopus calculates the U's and the bands, and Quantum ESPRESSO checks the gap with the same U's. Our own scripts read the gaps from them."}, "notes": ["Octopus calculated a U, less its J, for each shell below, from its own orbitals and occupations by ACBN0, self-consistently in PBEsol, without spin or spin–orbit coupling and with no atom moved.", "Hubbard U: Cu 3d 14.17 and N 2p 1.78 eV. No other shell gets one. A state counts towards a U by its share on that shell, so the U is smaller, often by half, where the shell's band mixes with another.", "The band edges were sought on the k-mesh, and at the ground state's own edges and nearest valleys."], "values": {"band_gap_by_ACBN0_in_eV": 1.41, "mean_U_of_the_most_electronegative_anion's_p_shell_by_ACBN0_in_eV": 1.8}, "structure": {"cell": {"a": 3.788}, "sites": [["Cu", "3c", 0, 0.5, 0.5], ["N", "1b", 0.5, 0.5, 0.5]], "relaxed_in": "r²SCAN", "starting_structure": "a measured one from the Crystallography Open Database"}, "notes_on_the_results": {"notes": ["Band gap: those U's give 1.41 eV (Quantum ESPRESSO, which checks it, gives 1.41 eV). It is indirect, and the least direct one is 2.07 eV. In plain PBEsol, on the same structure, there is no gap."]}, "run_times": {"this_calculation": ["Octopus, PBEsol ACBN0 self-consistent DFT+U ground state with a second run without U (4 atoms, 4×4×4 k-mesh, 22×22×22 real-space grid): 1.8 min on 16 vCPUs (AMD EPYC)."]}}